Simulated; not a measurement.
{"formula": "ScMg3Au12", "space_group": "P4/mmm", "property": "electric field gradients and quadrupole couplings", "method": {"name": "r²SCAN", "program": "dft", "known_error": "These runs use's own PAW data, which differ from the ground state's."}, "notes": ["The gradients are for atoms at rest. Vzz is the tensor's principal value of largest size. A coupling is the size of eQVzz/h, for the isotope's tabulated quadrupole moment Q (Stone, IAEA, INDC(NDS)-0833, 2021). A site's number counts its element's sites in the structure's order.", "Spin–orbit coupling is left out, which can move the gradients at and beside Au. In our tests it moved some heavy elements' by next to nothing, and Bi's in Bi₂Se₃ by over half."], "caution": "Some of these results are doubtful; see the notes after them.", "values": {"sites": {"Sc": {"Vzz_1e21_V_per_m2": 0.58, "asymmetry": 0.0, "isotope": "45Sc", "quadrupole_coupling_size_MHz": 3.1, "highest_NQR_line_MHz": 0.663}, "Mg1": {"Vzz_1e21_V_per_m2": -0.09, "asymmetry": 0.0, "isotope": "25Mg", "quadrupole_coupling_size_MHz": 0.442, "highest_NQR_line_MHz": 0.133}, "Mg2": {"Vzz_1e21_V_per_m2": -0.08, "asymmetry": 0.0, "isotope": "25Mg", "quadrupole_coupling_size_MHz": 0.365, "highest_NQR_line_MHz": 0.11}, "Au1": {"Vzz_1e21_V_per_m2": -5.26, "asymmetry": 0.0, "Vzz_axis": "along c", "isotope": "197Au", "quadrupole_coupling_size_MHz": 69.6, "highest_NQR_line_MHz": 34.8}, "Au2": {"Vzz_1e21_V_per_m2": -7.3, "asymmetry": 0.0, "Vzz_axis": "along c", "isotope": "197Au", "quadrupole_coupling_size_MHz": 96.6, "highest_NQR_line_MHz": 48.3}, "Au3": {"Vzz_1e21_V_per_m2": -6.46, "asymmetry": 0.0, "Vzz_axis": "along c", "isotope": "197Au", "quadrupole_coupling_size_MHz": 85.4, "highest_NQR_line_MHz": 42.7}, "Au4": {"Vzz_1e21_V_per_m2": -7.2, "asymmetry": 0.39, "Vzz_axis": "at right angles to c", "isotope": "197Au", "quadrupole_coupling_size_MHz": 95.2, "highest_NQR_line_MHz": 48.8}, "Au5": {"Vzz_1e21_V_per_m2": -8.5, "asymmetry": 0.05, "Vzz_axis": "at right angles to c", "isotope": "197Au", "quadrupole_coupling_size_MHz": 112, "highest_NQR_line_MHz": 56.2}}}, "structure": {"cell": {"a": 4.143, "c": 16.363}, "sites": [["Sc", "1a", 0, 0, 0], ["Mg", "1b", 0, 0, 0.5], ["Mg", "2g", 0, 0, 0.2535], ["Au", "1c", 0.5, 0.5, 0], ["Au", "1d", 0.5, 0.5, 0.5], ["Au", "2h", 0.5, 0.5, 0.2513], ["Au", "4i", 0, 0.5, 0.1262], ["Au", "4i", 0, 0.5, 0.3763]], "relaxed_in": "r²SCAN", "starting_structure": "a calculated one from the Alexandria database"}, "ground_state": {"method": "r²SCAN", "program": "dft", "energy_above_hull_meV_per_atom": 57, "magnetic_order": "none"}, "notes_on_the_results": {"notes": ["At Au1, a coarser mesh of k-points changes the gradient by 7%.", "At Au4, a coarser mesh of k-points changes the gradient by 5%.", "By Löwdin's projections in the DFT code, Au2's d orbitals hold 9.79 electrons, and dxy + dx²−y² − (dxz + dyz)/2 − dz² is +0.02, with z along the axis of Vzz; Au4's d orbitals hold 9.72 electrons, and dxy + dx²−y² − (dxz + dyz)/2 − dz² is −0.01, with z along the axis of Vzz; Au5's d orbitals hold 9.79 electrons, and dxy + dx²−y² − (dxz + dyz)/2 − dz² is +0.02, with z along the axis of Vzz. These counts move charge from anions to cations, so they compare only between sites with like neighbours, and to about 0.03 electron. A positive imbalance makes Vzz more positive, but uneven p orbitals, which aren't counted, often outweigh it.", "The gradient at Au1, Au2, Au3, Au4 and Au5 is less sure than the known error says. Those of linear gold(I) were 11 to 38% too small, and those of square-planar gold(III) up to 1.9 mm/s off, most of all where the measured one is near zero.", "At Sc, Mg1 and Mg2, a coarser mesh of k-points may change the gradient by up to a quarter, or by 0.04 × 10²¹ V/m² where it is small."]}, "run_times": {"this_property": ["r²SCAN single point with electric field gradients (16 atoms, 676 k-points): 1.8 min on 4 vCPUs (Intel Xeon).", "r²SCAN single point with electric field gradients on a coarser k-mesh as a check (16 atoms, 288 k-points): 37 s on 4 vCPUs (Intel Xeon).", "r²SCAN single point (16 atoms, 768 k-points): 36 s on 16 vCPUs (Intel Xeon).", "Together these used 19 vCPU-minutes."]}}